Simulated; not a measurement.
{"formula": "InAsTe3", "space_group": "P2_1/m", "property": "electronic permittivity and Born charges", "method": {"name": "HSE06 perturbation theory, with the ions held, on the structure from r²SCAN+rVV10", "program": "dft", "known_error": "In our tests of HSE06 on 19 crystals without moments, the electronic permittivity was typically 2% from the measured one, and at worst 35% too low."}, "notes": ["HSE06, or a U, can also open a gap in a crystal that is really a metal, and an insulator's response then doesn't apply to it.", "The structure's stability wasn't tested in HSE06.", "The remaining notes are on the crystal's structure and ground state.", "The ground state's two gaps alone don't show whether spin–orbit coupling has inverted the bands."], "caution": "Some of these results are doubtful; see the notes after them.", "values": {"electronic_permittivity": null, "refractive_index": null, "principal_refractive_indices": null, "birefringence": null, "reflectance_below_the_gap": null, "electronic_polarisability_Å3_per_formula_unit": null, "electronic_permittivity_tensor": null, "born_charges_e": null}, "structure": {"cell": {"a": 7.06, "b": 4.163, "c": 10.237, "beta": 90.63}, "sites": [["In", "2e", 0.086, 0.25, 0.3245], ["As", "2e", 0.4047, 0.25, 0.702], ["Te", "2e", 0.0841, 0.25, 0.8425], ["Te", "2e", 0.4321, 0.25, 0.1567], ["Te", "2e", 0.7456, 0.25, 0.4979]], "relaxed_in": "r²SCAN+rVV10", "starting_structure": "a calculated one from the Alexandria database"}, "ground_state": {"method": "r²SCAN+rVV10", "program": "dft", "energy_above_hull_meV_per_atom": 25, "magnetic_order": "none"}, "notes_on_the_results": {"notes": ["The numbers that follow are only as calculated, and are too unsure to count as results. The response to a field didn't converge with the k-points of our usual mesh, and no finer one was run.", "Electronic permittivity ε∞, with the ions held: 20.18 along b, and from 11.74 to 15.75 in the plane of a and c, with a mean of 15.89. Well below the gap and above the vibrations, the mean gives a refractive index of 3.987, and the birefringence is 1.066. Light that passes straight through the layers has indices of 3.956 and 4.493, which differ by 0.536.", "Born charges in e, as means over directions: In +4.75 (principal values +2.81, +5.53 and +5.93), As +3.92 (principal values +1.79, +3.13 and +6.83), Te1 −1.99 (principal values −3.40, −1.66 and −0.90), Te2 −2.37 (principal values −4.97, −1.76 and −0.37), Te3 −4.32 (principal values −5.73, −3.92 and −3.30).", "The crystal has no gap in r²SCAN+rVV10, and a separate run found one of 0.10 eV in HSE06. Band gap in HSE06, with spin–orbit coupling: 0.09 eV, against 0.10 eV without it. With it the least direct gap is 0.37 eV.", "Where the gap without exact exchange is narrow or closed, as it is here, HSE06's electronic permittivity can be far off.", "The remaining notes are on the crystal's structure and ground state.", "The ground state's bands, in r²SCAN+rVV10, touch or overlap only slightly, and that functional can close a real gap."]}, "run_times": {"this_property": ["HSE06 single point (10 atoms, 30 k-points): 19 s on 16 vCPUs (AMD EPYC).", "HSE06 DFPT permittivity and Born charges with their ground state (10 atoms, 30 k-points): 12 min on 32 vCPUs (Intel Xeon).", "Together these used 6.2 vCPU-hours."]}}